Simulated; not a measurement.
{"formula": "BaPtAuSn2", "space_group": "P4/nmm", "property": "Bader charges", "method": {"name": "r²SCAN, with Bader's analysis of the density", "program": "our DFT code", "known_error": "In our tests on over 100 crystals, our DFT code's and VASP's mean charges of an element differed by 0.01 e in the median, and by about 0.3 e at most, in perchlorates, where our DFT code's match a calculation with all the electrons."}, "notes": ["Sites are numbered by element in the order of the structure's list, and are given only where an element's atoms differ by 0.05 e or more.", "A Bader charge is not an oxidation state: in a salt it's usually smaller, and in an alloy it also counts how the atoms share the space.", "Our own script averages the atoms' charges, and gives any maximum of the density on a bond between two like atoms of a non-metal or metalloid to those atoms.", "Electrons between the atoms, as in an electride, count as an atom's unless the density has a maximum there.", "The values leave out spin–orbit coupling."], "structure": {"origin_choice": 2, "cell": {"a": 4.823, "c": 10.806}, "sites": [["Ba", "2c", 0.25, 0.25, 0.2468], ["Pt", "2c", 0.25, 0.25, 0.6168], ["Au", "2a", 0.75, 0.25, 0], ["Sn", "2b", 0.75, 0.25, 0.5], ["Sn", "2c", 0.25, 0.25, 0.8653]], "relaxed_in": "r²SCAN", "starting_structure": "a calculated one from the Open Quantum Materials Database"}, "values": {"mean_charges_e": {"Ba": 1.3, "Pt": -1.35, "Au": -0.82, "Sn": 0.43}, "charges_of_unlike_sites_e": {"Sn1": 0.51, "Sn2": 0.36}, "mean_basin_volumes_Å3": {"Ba": 26.0, "Pt": 28.1, "Au": 26.5, "Sn": 22.6}}, "ground_state": {"method": "r²SCAN", "program": "our DFT code", "energy_above_hull_meV_per_atom": 0, "magnetic_order": "none"}, "run_times": {"this_property": ["Our DFT code, r²SCAN single point with Bader charges (10 atoms, 384 k-points): 30 s on 4 vCPUs (AMD EPYC)."]}}